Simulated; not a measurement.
{"material": "GaN with Yb on 25% of the cation sites, stress-free", "wanted": "its permittivity, stiffness and piezoelectric constants", "series": ["GaN with 12 X on cation sites, in a cell of 48 formula units, stress-free: the element X changes", "GaN with n Yb on cation sites, in a cell of 48 formula units, stress-free: the number n changes"], "method": "Plane-wave PAW DFT in our DFT code, at 0 K, in a neutral periodic cell of 48 formula units, Ga36Yb12N48, with a smooth cutoff centred at 570 eV (510 in HSE06). Structures were searched with the learned potential PET-MAD, and relaxed on the forces of r²SCAN+rVV10. The cations are in one fixed quasi-random arrangement. The cell's a and c are relaxed, and it keeps its hexagonal shape. The 4f shell of Yb is held in the core. Values in r²SCAN, PBEsol, LDA and HSE06 are each relaxed again in that functional, on its own lattice. Gaps are between the last filled and the first empty level on four k-points that include Γ, after a search for lower electronic states. Optical permittivities and Born charges are by perturbation theory, on k-points that our DFT code refines. The ions' harmonic response, the stiffness and the Berry phases are by finite differences on a shifted 2×2×2 k-mesh, and in HSE06 on those four points.", "definitions": "Permittivities are relative and at fixed strain, stiffnesses are at fixed field, and piezoelectric constants are the proper ones. All are those of one domain, with no part from moving walls, hopping defects or a change of phase. Axis 3 is c, from a cation to the anion that it bonds along c, and the tensors are averaged about it. d33f = e33/C33 and e31f = e31 − e33·C13/C33 are a clamped film's, kt² = e33²/(e33² + ε₀·ε33·C33), and the sound speed is the longitudinal one at open circuit. The effective polar frequency is that at which one vibration with all the Born charges' strength would give the ions' part of the permittivity. The shifts are means along axis 3, for a field or a strain along it, and linearity is tested only there. Coordinations are Hoppe's effective ones.", "known_errors": ["Mean errors of r²SCAN+rVV10 against measurements at room temperature, with marks that were set beforehand: undoped wurtzites' stiffness, 5% on 15 values (mark 10%); undoped wurtzites' piezoelectric constants, 17% on 6 values (mark 20%); undoped wurtzites' static permittivity, 8% on 5 values (mark 15%); d33 in wurtzite alloys other than AlScN, 57% on 4 values (mark 30%), which misses; their gain in d33, 37% on 6 changes with doping (mark 50%); wurtzites' optical permittivity, 12% on 11 values (mark 10%) and 37% on 5 changes with doping (mark 50%), which misses.", "For GaN alone, the sizes were off by these amounts: static permittivity +0 to +1% (2 values); stiffness −2 to +5% (5 values); optical permittivity +1% (1 value).", "Most alloys' measured values are films' or resonators', and laboratories differ by up to about half, so that error may not all be the method's. Strained films, GaN's piezoelectric constants and hosts other than AlN, GaN and ZnO weren't checked against measurements.", "Against denser k-meshes, in three alloys, the semilocal permittivities, stiffnesses and e33 moved by 0.2% at most, and the shears' e by under 2%.", "In 8 polar cells VASP, along our DFT code's patterns of shifts, differed on average by 12.6% in the ions' part of ε33, 1.2% in e33 and 0.3% in C33.", "In 12 nitride alloys, the standard deviation between two or three quasi-random arrangements was 0 to 8% in e33, 1 to 12% in d33f and 0 to 5% in ε33."], "phases": {"wurtzite": {"static_permittivity_33": {"r²SCAN+rVV10": 12.63, "r²SCAN": 12.7, "PBEsol": 13.28, "LDA": 12.85, "HSE06": 12.35}, "static_permittivity_11": {"r²SCAN+rVV10": 10.41, "r²SCAN": 10.48, "PBEsol": 10.98, "LDA": 10.63, "HSE06": 10.1}, "optical_permittivity_33": {"r²SCAN+rVV10": 5.86, "r²SCAN": 5.84, "PBEsol": 6.41, "LDA": 6.26, "HSE06": 5.49}, "optical_permittivity_11": {"r²SCAN+rVV10": 5.74, "r²SCAN": 5.72, "PBEsol": 6.25, "LDA": 6.13, "HSE06": 5.38}, "e33_C_per_m2": {"r²SCAN+rVV10": 1.6, "r²SCAN": 1.52, "PBEsol": 1.56, "LDA": 1.64, "HSE06": 1.55}, "e31_C_per_m2": {"r²SCAN+rVV10": -0.59, "r²SCAN": -0.56, "PBEsol": -0.57, "LDA": -0.61, "HSE06": -0.56}, "e15_C_per_m2": {"r²SCAN+rVV10": -0.31, "r²SCAN": -0.28, "PBEsol": -0.29, "LDA": -0.32, "HSE06": -0.29}, "d33_pm_per_V": {"r²SCAN+rVV10": 10.5, "r²SCAN": 9.8, "PBEsol": 10.9, "LDA": 11.0, "HSE06": 9.9}, "d31_pm_per_V": {"r²SCAN+rVV10": -4.5, "r²SCAN": -4.2, "PBEsol": -4.6, "LDA": -4.7, "HSE06": -4.2}, "d15_pm_per_V": {"r²SCAN+rVV10": -4.2, "r²SCAN": -3.8, "PBEsol": -4.2, "LDA": -4.3, "HSE06": -3.7}, "d33f_pm_per_V": {"r²SCAN+rVV10": 6.31, "r²SCAN": 6.0, "PBEsol": 6.5, "LDA": 6.44, "HSE06": 6.1}, "e31f_C_per_m2": {"r²SCAN+rVV10": -1.34, "r²SCAN": -1.25, "PBEsol": -1.31, "LDA": -1.4, "HSE06": -1.27}, "thickness_coupling_kt2_percent": {"r²SCAN+rVV10": 8.3, "r²SCAN": 7.5, "PBEsol": 7.9, "LDA": 8.5, "HSE06": 8.0}, "C33_GPa": {"r²SCAN+rVV10": 255, "r²SCAN": 253, "PBEsol": 241, "LDA": 255, "HSE06": 254}, "C11_GPa": {"r²SCAN+rVV10": 275, "r²SCAN": 273, "PBEsol": 262, "LDA": 278, "HSE06": 278}, "C12_GPa": {"r²SCAN+rVV10": 136, "r²SCAN": 131, "PBEsol": 129, "LDA": 139, "HSE06": 131}, "C13_GPa": {"r²SCAN+rVV10": 119, "r²SCAN": 115, "PBEsol": 114, "LDA": 123, "HSE06": 115}, "C44_GPa": {"r²SCAN+rVV10": 75, "r²SCAN": 75, "PBEsol": 70, "LDA": 73, "HSE06": 78}, "sound_speed_along_c_km_per_s": {"r²SCAN+rVV10": 6.18, "r²SCAN": 6.16, "PBEsol": 6.01, "LDA": 6.12, "HSE06": 6.2}, "gap_eV": {"r²SCAN+rVV10": 2.38, "r²SCAN": 2.38, "PBEsol": 1.93, "LDA": 2.15, "HSE06": 3.12}, "lattice_constants_A": {"r²SCAN+rVV10": [3.321, 5.246], "r²SCAN": [3.328, 5.261], "PBEsol": [3.324, 5.252], "LDA": [3.292, 5.203], "HSE06": [3.332, 5.259]}, "what_explains_them_in_r²SCAN+rVV10": {"c_over_a": 1.58, "mean_u": 0.3854, "least_and_most_buckling_of_a_column_A": [0.35, 0.7], "volume_per_cation_site_A3": 25.05, "density_g_per_cm3": 7.264, "by_element": {"Ga": {"coordination": 4.0, "bond_A": 1.962, "bader_charge_e": 1.64, "born_charge_11_33_e": [2.69, 2.78], "shift_against_N_pm_per_MV_per_cm": 0.27, "shift_against_N_pm_per_percent_of_strain": 0.78}, "Yb": {"coordination": 4.0, "bond_A": 2.184, "bader_charge_e": 1.93, "born_charge_11_33_e": [2.92, 3.28], "shift_against_N_pm_per_MV_per_cm": 0.46, "shift_against_N_pm_per_percent_of_strain": 2.64}, "N": {"coordination": 3.7, "bond_A": 1.994, "bader_charge_e": -1.71, "born_charge_11_33_e": [-2.75, -2.9]}}, "largest_shear_stress_that_the_held_shape_leaves_GPa": 0.9, "effective_polar_frequency_11_33_per_cm": [515, 451], "ions'_part_of_the_permittivity_33": {"linear": 6.77, "between fields of ±1 MV/cm": 6.77}, "with_the_ions_clamped": {"e33_C_per_m2": -0.81, "C33_GPa": 374}, "ions'_part_of_e33_C_per_m2": {"linear": 2.41, "between strains of ±0.5%": 2.41}}}}, "changes": {"from": "GaN, stress-free", "the wurtzite phase's static permittivity along c": {"r²SCAN+rVV10": 2.09, "r²SCAN": 2.07, "PBEsol": 2.09, "LDA": 2.15, "HSE06": 2.07, "methods_agree_on_the_sign": "yes"}, "the wurtzite phase's e33, in C/m²": {"r²SCAN+rVV10": 0.81, "r²SCAN": 0.79, "PBEsol": 0.81, "LDA": 0.83, "HSE06": 0.78, "methods_agree_on_the_sign": "yes"}, "the wurtzite phase's d33 with its plane clamped, in pm/V": {"r²SCAN+rVV10": 4.35, "r²SCAN": 4.18, "PBEsol": 4.54, "LDA": 4.46, "HSE06": 4.18, "methods_agree_on_the_sign": "yes"}, "the wurtzite phase's thickness coupling kt², in %": {"r²SCAN+rVV10": 6.7, "r²SCAN": 6.1, "PBEsol": 6.4, "LDA": 6.8, "HSE06": 6.4, "methods_agree_on_the_sign": "yes"}, "the wurtzite phase's C33, in GPa": {"r²SCAN+rVV10": -149, "r²SCAN": -146, "PBEsol": -141, "LDA": -154, "HSE06": -147, "methods_agree_on_the_sign": "yes"}}, "r²SCAN+rVV10_structure_of_the_wurtzite_phase": {"cell_A": [[9.962, 0.0, 0.0], [0.0, 11.503, 0.0], [0.0, 0.0, 10.491]], "fractional_positions": {"Ga": "0.9997 0.0057 0.9981; 0.1610 0.2520 0.0017; 0.9981 0.1628 0.2508; 0.1607 0.4119 0.2462; 0.9912 0.0017 0.5026; 0.1484 0.2547 0.5010; 0.9926 0.1700 0.7513; 0.1563 0.4162 0.7529; 0.9990 0.4982 0.9968; 0.0027 0.6722 0.2544; 0.1520 0.9202 0.2597; 0.9924 0.4978 0.5043; 0.1525 0.7534 0.5067; 0.9875 0.6632 0.7454; 0.1571 0.9204 0.7462; 0.3283 0.1765 0.2662; 0.5060 0.4077 0.2603; 0.5122 0.2474 0.5003; 0.3325 0.4961 0.0081; 0.5014 0.7483 0.9951; 0.5109 0.9223 0.2590; 0.5133 0.7504 0.5066; 0.5053 0.9122 0.7448; 0.8366 0.2473 0.9983; 0.6716 0.1595 0.2605; 0.6769 0.9961 0.5051; 0.8339 0.2494 0.5054; 0.6775 0.1631 0.7461; 0.8393 0.4170 0.7538; 0.6660 0.5031 0.9977; 0.8373 0.7471 0.9976; 0.8399 0.9198 0.2535; 0.6800 0.5021 0.5074; 0.8341 0.7505 0.5024; 0.6797 0.6720 0.7530; 0.8427 0.9146 0.7474", "Yb": "0.1467 0.7519 0.9913; 0.3304 0.9997 0.0153; 0.5055 0.2568 0.0081; 0.3331 0.9944 0.4774; 0.3248 0.1628 0.7359; 0.5082 0.4178 0.7381; 0.3312 0.6733 0.2437; 0.3250 0.4933 0.4825; 0.3316 0.6701 0.7426; 0.6764 0.9924 0.9922; 0.8401 0.4122 0.2440; 0.6702 0.6725 0.2424", "N": "0.9996 0.0040 0.1879; 0.1610 0.2475 0.1915; 0.9938 0.1635 0.4388; 0.1366 0.4089 0.4297; 0.9969 0.0076 0.6885; 0.1411 0.2591 0.6858; 0.9990 0.1694 0.9397; 0.1645 0.4166 0.9431; 0.0179 0.5140 0.1815; 0.1526 0.7647 0.1972; 0.9957 0.6624 0.4428; 0.1395 0.9104 0.4427; 0.9981 0.5006 0.6913; 0.1420 0.7571 0.6957; 0.9763 0.6506 0.9281; 0.1546 0.9308 0.9304; 0.3307 0.0050 0.2338; 0.5027 0.2421 0.2171; 0.3279 0.1892 0.4552; 0.5232 0.4118 0.4501; 0.3324 0.9775 0.6884; 0.5177 0.2362 0.6853; 0.3227 0.1759 0.9444; 0.4991 0.4338 0.9431; 0.3354 0.4802 0.2042; 0.5002 0.7733 0.1789; 0.3319 0.6855 0.4595; 0.5262 0.9076 0.4421; 0.3149 0.4898 0.6867; 0.5228 0.7516 0.6902; 0.3368 0.6600 0.9600; 0.4963 0.9038 0.9283; 0.6719 0.0001 0.2017; 0.8324 0.2313 0.1854; 0.6740 0.1608 0.4468; 0.8331 0.4133 0.4518; 0.6750 0.9968 0.6951; 0.8338 0.2528 0.6917; 0.6813 0.1711 0.9300; 0.8330 0.4136 0.9469; 0.6535 0.4917 0.1831; 0.8522 0.7610 0.1841; 0.6724 0.6635 0.4496; 0.8355 0.9141 0.4413; 0.6913 0.5124 0.6934; 0.8357 0.7544 0.6877; 0.6700 0.6689 0.9458; 0.8571 0.9047 0.9323"}}, "run_times": ["one phase's search with PET-MAD, and its r²SCAN+rVV10 relaxations in our DFT code, 2 runs (96 atoms): 195 to 236 s each on 4 vCPUs (AMD EPYC).", "r²SCAN+rVV10 relaxations and responses to fields and strains, for 1 phase, in our DFT code (96 atoms): 140 s on one H200.", "the phases relaxed again in r²SCAN, in our DFT code, with steps from PET-MAD (96 atoms): 95 s on 8 vCPUs (AMD EPYC).", "r²SCAN relaxations and responses to fields and strains, for 1 phase, in our DFT code (96 atoms): 83 s on one H200.", "the phases relaxed again in PBEsol, in our DFT code, with steps from PET-MAD (96 atoms): 52 s on 8 vCPUs (AMD EPYC).", "PBEsol relaxations and responses to fields and strains, for 1 phase, in our DFT code (96 atoms): 86 s on one H200.", "the phases relaxed again in LDA, in our DFT code, with steps from PET-MAD (96 atoms): 79 s on 8 vCPUs (AMD EPYC).", "LDA relaxations and responses to fields and strains, for 1 phase, in our DFT code (96 atoms): 61 s on one H200.", "HSE06 relaxations and responses to fields and strains, for 1 phase, in our DFT code (96 atoms): 241 s on one H200."]}